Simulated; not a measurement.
{"formula": "LaCu2Au", "space_group": "Cmcm", "property": "electric field gradients and quadrupole couplings", "method": {"name": "r²SCAN", "program": "dft", "known_error": "These runs use's own PAW data, which differ from the ground state's."}, "notes": ["The gradients are for atoms at rest. Vzz is the tensor's principal value of largest size. A coupling is the size of eQVzz/h, for the isotope's tabulated quadrupole moment Q (Stone, IAEA, INDC(NDS)-0833, 2021).", "Spin–orbit coupling is left out, which can move the gradients at and beside Au. In our tests it moved some heavy elements' by next to nothing, and Bi's in Bi₂Se₃ by over half."], "caution": "Some of these results are doubtful; see the notes after them.", "structure": {"cell": {"a": 4.505, "b": 10.323, "c": 6.633}, "sites": [["La", "4c", 0, 0.0974, 0.25], ["Cu", "8f", 0, 0.387, 0.0656], ["Au", "4c", 0, 0.8014, 0.25]], "relaxed_in": "r²SCAN", "starting_structure": "a calculated one from the Alexandria database"}, "values": {"sites": {"La": {"Vzz_1e21_V_per_m2": 5.46, "asymmetry": 0.23, "isotope": "139La", "quadrupole_coupling_size_MHz": 27.2, "highest_NQR_line_MHz": 5.79}, "Cu": {"Vzz_1e21_V_per_m2": -2.09, "asymmetry": 0.24, "isotope": "63Cu", "quadrupole_coupling_size_MHz": 11.1, "highest_NQR_line_MHz": 5.61}, "Au": {"Vzz_1e21_V_per_m2": 21.5, "asymmetry": 0.01, "Vzz_axis": "along b", "isotope": "197Au", "quadrupole_coupling_size_MHz": 284, "highest_NQR_line_MHz": 142}}}, "ground_state": {"method": "r²SCAN", "program": "dft", "energy_above_hull_meV_per_atom": 63, "magnetic_order": "none"}, "notes_on_the_results": {"notes": ["By Löwdin's projections in the DFT code, Au's d orbitals hold 9.64 electrons, and dxy + dx²−y² − (dxz + dyz)/2 − dz² is +0.03, with z along the axis of Vzz. These counts move charge from anions to cations, so they compare only between sites with like neighbours, and to about 0.03 electron. A positive imbalance makes Vzz more positive, but uneven p orbitals, which aren't counted, often outweigh it.", "The gradient at Au is less sure than the known error says. Those of linear gold(I) were 11 to 38% too small, and those of square-planar gold(III) up to 1.9 mm/s off, most of all where the measured one is near zero.", "At La and Cu, a coarser mesh of k-points may change the gradient by up to a quarter, or by 0.04 × 10²¹ V/m² where it is small."]}, "run_times": {"this_property": ["r²SCAN single point with electric field gradients (8 atoms, 2,560 k-points): 2.1 min on 4 vCPUs (Intel Xeon).", "r²SCAN single point with electric field gradients on a coarser k-mesh as a check (8 atoms, 1,344 k-points): 74 s on 4 vCPUs (Intel Xeon).", "r²SCAN single point (8 atoms, 576 k-points): 48 s on 4 vCPUs (Intel Xeon).", "Together these used 16 vCPU-minutes."]}}